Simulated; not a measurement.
{"material": "amorphous Ge₀.₇Hf₀.₃O₂ on monolayer MoTe₂", "family": "amorphous insulators on monolayer channels", "design": {"channel": "MoTe2", "host": "Ge", "guest": "Hf", "share": 0.3, "nitrogen": 0}, "what": "one periodic stack of amorphous Ge₀.₇Hf₀.₃O₂ and monolayer MoTe₂, with two interfaces", "formula": "Hf15Mo12Ge35H8O104Te24", "method": "A stack is periodic, with one perfect trigonal prismatic sheet of 12 formula units between the two faces of a film of the insulator. The film was melted and quenched alone by the learned potential PET-MAD, with every mass set to 25 u, and four hydrogens on each face, which extra anions balance (two H₂O in an oxide). Restraints kept it within 21 Å, the anions apart, and each hydrogen on an anion near its face. That potential, with D3's dispersion, laid the sheet on the film and set the stack's height. Then r²SCAN+rVV10 relaxed its atoms for up to about eight steps at Γ, and r²SCAN at one other k-point lined up the sheet and the film's middle by the potentials at their atoms. The insulator's edges are medians over 6 cells of the glass alone, which PET-MAD quenched and r²SCAN relaxed. They are from PBE0 with 1/ε∞ of exact exchange, in one snapshot of PET-MAD's zero-point and 300 K vibrations. The sheet is cut from the 2H crystal, as r²SCAN+rVV10 relaxes that. Its edges are the free sheet's in HSE06, each moved as spin–orbit coupling moves r²SCAN's. The code is our DFT code, but for the crystal, the spin–orbit shifts and the glass's ε∞, which are VASP's.", "check_against_measurements": {"summary": "This method failed its check, against 20 barriers for holes by photoemission on MoS₂ and WS₂ of one or more layers. A change of insulator was 1.31 eV off (root mean square), where 0.5 was allowed and predicting no change gives 1.28. The values were 1.0 eV off, and the worst, one each of TiO₂ and ZnO, 2.5 eV. Three changes of channel on silica were 0.95 eV off, against 0.57. Six conduction edges by internal photoemission were from 0.4 eV too low to 1.4 eV too high. These figures are from before hydrogen was tethered to the anions in the melt. The channel's gap, which the barrier for electrons subtracts, is unchecked, as are the density, the permittivity and the bonds.", "properties": {}}, "caveats": ["The barriers rest on the dipoles of the film's faces, which the potential and the assumed amount of hydrogen set, and the standard errors leave that out. The potential feels no long-range field, and nothing keeps a film unpolarised. So a stack's barriers are for the film's middle, between faces whose own can differ by 2 eV. An insulator that is grown on a sheet may meet it quite differently, and its screening of the sheet's gap isn't included.", "A stack has a gap if r²SCAN gives it over 0.3 eV at its one k-point. The others are averaged in, and the mean is unsound if they are the majority.", "By our own rule, a cell is partly crystallised if its cations' strongest Bragg peak is over half a perfect crystal's. Glassy ones have 0.15 to 0.4 of it, and some lie between.", "The hybrid's gaps of these glasses can miss those of real films by about 2 eV either way. Silica's is 9.9 eV against a measured 8.9 (Afanas'ev and Stesmans, 2000).", "The quick quench leaves defects in some films, such as molecules of water, or silicon with under four anions."], "this_stack": {"electron_barrier_ev": 0.078, "hole_barrier_ev": 5.136, "r2scan_gap_at_one_k_point_ev": 0.948}, "mean_of_all_stacks": {"electron_barrier_ev": 0.356, "hole_barrier_ev": 4.856, "percent_with_a_gap": 93.75}, "partly_crystallised": false, "strongest_bragg_peak_of_the_cations": 0.183, "closest_pair_across_without_hydrogen": {"atoms": "Te–O", "angstrom": 3.0}, "hydrogens_on_no_anion": 0, "oxygens_with_two_or_more_hydrogens": 2, "quench_ps": 15.0, "structure_from_learned_potential": {"lattice_angstrom": [[12.271, 0.0, 0.0], [-6.135, 10.627, 0.0], [0.0, 0.0, 26.603]], "sites_fractional": [["Mo", 0.1685, 0.6722, 0.0562], ["Te", 0.8367, 0.3385, 0.9883], ["Te", 0.833, 0.3403, 0.1242], ["Mo", 0.3348, 0.0058, 0.0562], ["Te", 0.0019, 0.6724, 0.9884], ["Te", 0.9979, 0.6684, 0.1218], ["Mo", 0.1698, 0.1735, 0.0578], ["Te", 0.8349, 0.8395, 0.9898], ["Te", 0.8356, 0.8382, 0.1242], ["Mo", 0.3349, 0.5064, 0.057], ["Te", 0.0041, 0.177, 0.9918], ["Te", 0.0027, 0.174, 0.1254], ["Mo", 0.5017, 0.8391, 0.0566], ["Te", 0.168, 0.505, 0.9892], ["Te", 0.1694, 0.5083, 0.1253], ["Mo", 0.5015, 0.3398, 0.0565], ["Te", 0.1688, 0.0078, 0.9891], ["Te", 0.1689, 0.0048, 0.1246], ["Mo", 0.6674, 0.672, 0.0565], ["Te", 0.3344, 0.3394, 0.9895], ["Te", 0.3361, 0.341, 0.1245], ["Mo", 0.8358, 0.0068, 0.0576], ["Te", 0.5004, 0.6717, 0.9888], ["Te", 0.5019, 0.6728, 0.1243], ["Mo", 0.6696, 0.1728, 0.0559], ["Te", 0.3357, 0.8392, 0.9887], ["Te", 0.3338, 0.839, 0.1241], ["Mo", 0.8323, 0.5038, 0.0548], ["Te", 0.5019, 0.1727, 0.9888], ["Te", 0.5029, 0.1723, 0.123], ["Mo", 0.0025, 0.8396, 0.0564], ["Te", 0.6658, 0.5054, 0.9881], ["Te", 0.6686, 0.5059, 0.1238], ["Mo", 0.0023, 0.3422, 0.0582], ["Te", 0.6696, 0.0056, 0.989], ["Te", 0.668, 0.0063, 0.1241], ["O", 0.4891, 0.7233, 0.8348], ["O", 0.4797, 0.0998, 0.6895], ["O", 0.1062, 0.9177, 0.4511], ["O", 0.8562, 0.8232, 0.4994], ["O", 0.2356, 0.9838, 0.7388], ["Ge", 0.2346, 0.8394, 0.7353], ["O", 0.9216, 0.8789, 0.3948], ["O", 0.6153, 0.3847, 0.5271], ["Hf", 0.6925, 0.264, 0.5667], ["O", 0.4291, 0.8853, 0.6267], ["Ge", 0.1989, 0.3079, 0.8406], ["O", 0.4643, 0.8373, 0.5219], ["O", 0.3013, 0.6522, 0.6821], ["Hf", 0.5459, 0.0609, 0.757], ["O", 0.5746, 0.4756, 0.6085], ["O", 0.6707, 0.6617, 0.8554], ["Ge", 0.8493, 0.1164, 0.6226], ["O", 0.2643, 0.3111, 0.3347], ["Ge", 0.1145, 0.593, 0.4157], ["Hf", 0.115, 0.8664, 0.3788], ["Ge", 0.8162, 0.9076, 0.3601], ["O", 0.3969, 0.1926, 0.5299], ["Ge", 0.3865, 0.8466, 0.3912], ["Ge", 0.9737, 0.9278, 0.4592], ["Ge", 0.8326, 0.7057, 0.7222], ["Hf", 0.2868, 0.7466, 0.5116], ["O", 0.4663, 0.3764, 0.4213], ["O", 0.3614, 0.6057, 0.508], ["O", 0.718, 0.5693, 0.4479], ["Ge", 0.1, 0.2154, 0.452], ["O", 0.5423, 0.9971, 0.8291], ["O", 0.7713, 0.1939, 0.3786], ["Ge", 0.9411, 0.3931, 0.4824], ["O", 0.4438, 0.5588, 0.3522], ["O", 0.1886, 0.7922, 0.6718], ["O", 0.5646, 0.7321, 0.4308], ["O", 0.9526, 0.0516, 0.8898], ["Ge", 0.4282, 0.6307, 0.6948], ["O", 0.1534, 0.3593, 0.4815], ["O", 0.5859, 0.7333, 0.6824], ["O", 0.9412, 0.4767, 0.7092], ["O", 0.3779, 0.2058, 0.2187], ["O", 0.0203, 0.7902, 0.3162], ["Ge", 0.4536, 0.052, 0.4706], ["O", 0.7202, 0.5973, 0.6786], ["O", 0.9451, 0.4701, 0.8171], ["O", 0.9732, 0.2992, 0.7555], ["O", 0.5094, 0.9745, 0.426], ["Ge", 0.1088, 0.4824, 0.3063], ["Ge", 0.282, 0.4458, 0.5215], ["O", 0.6324, 0.3881, 0.2477], ["O", 0.9009, 0.0472, 0.7867], ["O", 0.6701, 0.5214, 0.3435], ["O", 0.0763, 0.591, 0.2794], ["Hf", 0.0533, 0.2039, 0.7218], ["O", 0.0937, 0.5402, 0.4808], ["O", 0.1679, 0.2432, 0.7802], ["O", 0.8866, 0.0213, 0.313], ["O", 0.7029, 0.9901, 0.6409], ["O", 0.9599, 0.8221, 0.6912], ["O", 0.3321, 0.2806, 0.617], ["Hf", 0.3086, 0.1272, 0.6921], ["O", 0.1829, 0.3469, 0.6831], ["O", 0.2814, 0.9865, 0.2655], ["Ge", 0.2788, 0.3854, 0.6322], ["O", 0.5519, 0.4454, 0.8047], ["O", 0.8934, 0.0146, 0.6953], ["O", 0.8435, 0.3945, 0.5278], ["O", 0.4082, 0.1458, 0.4349], ["Hf", 0.7276, 0.0781, 0.456], ["Ge", 0.6272, 0.4541, 0.4038], ["O", 0.2417, 0.2111, 0.4424], ["O", 0.4639, 0.3112, 0.7086], ["O", 0.7747, 0.1537, 0.5719], ["O", 0.3222, 0.9239, 0.4973], ["O", 0.9234, 0.436, 0.4187], ["Ge", 0.7412, 0.484, 0.2929], ["Ge", 0.578, 0.8803, 0.8234], ["Ge", 0.7911, 0.3444, 0.38], ["O", 0.6598, 0.3311, 0.4091], ["O", 0.0426, 0.89, 0.581], ["O", 0.6447, 0.9259, 0.7594], ["O", 0.2466, 0.5028, 0.2771], ["O", 0.153, 0.516, 0.3702], ["O", 0.135, 0.1054, 0.683], ["O", 0.2077, 0.4097, 0.5795], ["Ge", 0.4362, 0.037, 0.6289], ["O", 0.8726, 0.6325, 0.7696], ["O", 0.4161, 0.5332, 0.6421], ["O", 0.0905, 0.3593, 0.8544], ["O", 0.6912, 0.9447, 0.5071], ["Ge", 0.8501, 0.0636, 0.8466], ["O", 0.0976, 0.7832, 0.2182], ["Hf", 0.4821, 0.5609, 0.8153], ["O", 0.126, 0.7034, 0.7697], ["O", 0.5407, 0.0777, 0.5784], ["Ge", 0.5373, 0.7156, 0.3669], ["O", 0.9602, 0.0802, 0.602], ["Ge", 0.3901, 0.2636, 0.4739], ["O", 0.5717, 0.7698, 0.5827], ["O", 0.7224, 0.1849, 0.7319], ["O", 0.9236, 0.2449, 0.6651], ["Ge", 0.9745, 0.5703, 0.7639], ["O", 0.2912, 0.8942, 0.364], ["O", 0.2193, 0.6906, 0.5797], ["Ge", 0.3454, 0.4565, 0.3056], ["O", 0.8916, 0.2324, 0.4726], ["Ge", 0.4657, 0.3276, 0.5738], ["O", 0.9911, 0.3247, 0.3019], ["O", 0.8195, 0.4121, 0.3209], ["O", 0.8526, 0.6003, 0.2542], ["O", 0.2974, 0.0408, 0.6274], ["Ge", 0.5517, 0.3314, 0.7677], ["O", 0.0564, 0.6882, 0.4018], ["O", 0.1974, 0.202, 0.885], ["Ge", 0.8967, 0.7836, 0.5578], ["O", 0.6955, 0.393, 0.7359], ["O", 0.1887, 0.0424, 0.3482], ["O", 0.392, 0.39, 0.5185], ["O", 0.84, 0.2005, 0.8487], ["O", 0.8086, 0.7988, 0.6079], ["O", 0.5003, 0.1807, 0.7887], ["O", 0.6225, 0.6275, 0.5332], ["Hf", 0.6064, 0.9508, 0.5774], ["Ge", 0.4722, 0.3199, 0.2624], ["O", 0.2845, 0.7175, 0.4322], ["Hf", 0.9155, 0.177, 0.3462], ["O", 0.4384, 0.4434, 0.2583], ["Ge", 0.2799, 0.7464, 0.6388], ["O", 0.7147, 0.9207, 0.861], ["Hf", 0.9966, 0.9592, 0.6419], ["O", 0.3408, 0.4416, 0.8538], ["O", 0.8428, 0.6219, 0.5478], ["Ge", 0.8412, 0.3113, 0.699], ["Ge", 0.7009, 0.547, 0.5136], ["O", 0.4064, 0.5515, 0.7503], ["Ge", 0.7872, 0.931, 0.7435], ["O", 0.7597, 0.3351, 0.6419], ["Ge", 0.9627, 0.3369, 0.8177], ["O", 0.4594, 0.2524, 0.3213], ["Ge", 0.0135, 0.6906, 0.2698], ["Hf", 0.5587, 0.7406, 0.5045], ["O", 0.4614, 0.7991, 0.3481], ["O", 0.0494, 0.2215, 0.3927], ["Hf", 0.6265, 0.6627, 0.6209], ["O", 0.6156, 0.145, 0.4906], ["O", 0.7851, 0.0028, 0.4015], ["O", 0.3906, 0.8833, 0.7468], ["O", 0.9955, 0.0735, 0.48], ["O", 0.5442, 0.2637, 0.611], ["Hf", 0.3184, 0.2041, 0.3685], ["O", 0.7652, 0.7814, 0.7578], ["Hf", 0.6395, 0.4017, 0.6664], ["O", 0.6835, 0.776, 0.3367], ["H", 0.35, 0.122, 0.2334], ["H", 0.3266, 0.9581, 0.2866], ["H", 0.2356, 0.0068, 0.291], ["H", 0.1672, 0.8614, 0.2322], ["H", 0.7049, 0.7523, 0.8583], ["H", 0.9059, 0.9714, 0.9069], ["H", 0.7327, 0.6469, 0.8391], ["H", 0.1125, 0.1302, 0.8868]]}, "structure_after_r2scan": {"lattice_angstrom": [[12.271, 0.0, 0.0], [-6.135, 10.627, 0.0], [0.0, 0.0, 26.603]], "sites_fractional": [["Mo", 0.1875, 0.6877, 0.0517], ["Te", 0.8527, 0.3549, 0.9834], ["Te", 0.85, 0.3558, 0.1203], ["Mo", 0.3498, 0.0198, 0.0521], ["Te", 0.0181, 0.6878, 0.9849], ["Te", 0.0152, 0.6834, 0.1172], ["Mo", 0.188, 0.1886, 0.0534], ["Te", 0.8519, 0.855, 0.9859], ["Te", 0.8518, 0.854, 0.1203], ["Mo", 0.3487, 0.5204, 0.0526], ["Te", 0.0205, 0.193, 0.9879], ["Te", 0.0189, 0.1904, 0.1199], ["Mo", 0.5193, 0.8577, 0.052], ["Te", 0.1852, 0.5218, 0.9838], ["Te", 0.1858, 0.524, 0.1212], ["Mo", 0.5184, 0.3574, 0.0525], ["Te", 0.1851, 0.0225, 0.9846], ["Te", 0.185, 0.0201, 0.1208], ["Mo", 0.6855, 0.687, 0.0521], ["Te", 0.3513, 0.3552, 0.985], ["Te", 0.3524, 0.3569, 0.1207], ["Mo", 0.8499, 0.021, 0.0531], ["Te", 0.517, 0.6877, 0.9853], ["Te", 0.5184, 0.6888, 0.1192], ["Mo", 0.6884, 0.1884, 0.0516], ["Te", 0.3524, 0.8556, 0.9839], ["Te", 0.3515, 0.8548, 0.1199], ["Mo", 0.8465, 0.5175, 0.0509], ["Te", 0.5185, 0.1887, 0.9852], ["Te", 0.5203, 0.1881, 0.1184], ["Mo", 0.0193, 0.8564, 0.0524], ["Te", 0.6822, 0.5204, 0.9835], ["Te", 0.6848, 0.5217, 0.1203], ["Mo", 0.0192, 0.3609, 0.0532], ["Te", 0.6867, 0.0223, 0.984], ["Te", 0.685, 0.0223, 0.1204], ["O", 0.4836, 0.7225, 0.831], ["O", 0.4732, 0.0946, 0.6902], ["O", 0.1002, 0.9228, 0.4531], ["O", 0.8458, 0.8216, 0.5001], ["O", 0.2304, 0.9784, 0.7403], ["Ge", 0.2311, 0.835, 0.7369], ["O", 0.9133, 0.8769, 0.3961], ["O", 0.6144, 0.3796, 0.53], ["Hf", 0.6887, 0.261, 0.57], ["O", 0.4233, 0.8818, 0.6269], ["Ge", 0.1956, 0.3054, 0.8401], ["O", 0.4625, 0.8322, 0.5222], ["O", 0.3014, 0.6511, 0.6842], ["Hf", 0.5434, 0.0578, 0.7577], ["O", 0.5697, 0.4702, 0.6105], ["O", 0.6619, 0.6614, 0.8589], ["Ge", 0.8441, 0.1099, 0.6226], ["O", 0.2553, 0.3066, 0.336], ["Ge", 0.1101, 0.5912, 0.4188], ["Hf", 0.111, 0.8636, 0.3819], ["Ge", 0.8088, 0.9048, 0.3604], ["O", 0.393, 0.1883, 0.5322], ["Ge", 0.381, 0.8386, 0.3919], ["Ge", 0.9644, 0.9267, 0.46], ["Ge", 0.831, 0.7038, 0.7228], ["Hf", 0.2843, 0.739, 0.5126], ["O", 0.4577, 0.3666, 0.423], ["O", 0.3623, 0.6026, 0.509], ["O", 0.708, 0.561, 0.4487], ["Ge", 0.0931, 0.2132, 0.453], ["O", 0.5437, 0.9976, 0.8292], ["O", 0.7764, 0.198, 0.3816], ["Ge", 0.9399, 0.3944, 0.4863], ["O", 0.4375, 0.5509, 0.3552], ["O", 0.1851, 0.7879, 0.6731], ["O", 0.5622, 0.7284, 0.4316], ["O", 0.962, 0.0446, 0.8822], ["Ge", 0.428, 0.6286, 0.696], ["O", 0.1542, 0.3593, 0.4811], ["O", 0.5849, 0.7318, 0.6823], ["O", 0.9359, 0.4748, 0.7086], ["O", 0.3721, 0.2045, 0.2192], ["O", 0.0089, 0.7727, 0.3235], ["Ge", 0.4506, 0.0444, 0.4704], ["O", 0.7178, 0.594, 0.6795], ["O", 0.939, 0.4639, 0.8163], ["O", 0.9657, 0.2969, 0.7535], ["O", 0.5043, 0.9681, 0.4254], ["Ge", 0.1042, 0.4836, 0.3064], ["Ge", 0.281, 0.4426, 0.5221], ["O", 0.6286, 0.3794, 0.2511], ["O", 0.8978, 0.0468, 0.7831], ["O", 0.6615, 0.5153, 0.3451], ["O", 0.0748, 0.5931, 0.2788], ["Hf", 0.047, 0.1972, 0.7217], ["O", 0.094, 0.5371, 0.4841], ["O", 0.1611, 0.2408, 0.7791], ["O", 0.8821, 0.0184, 0.3138], ["O", 0.6964, 0.9867, 0.6417], ["O", 0.9577, 0.8184, 0.6904], ["O", 0.3275, 0.2779, 0.6185], ["Hf", 0.3047, 0.1235, 0.6947], ["O", 0.1766, 0.3433, 0.6833], ["O", 0.2836, 0.9824, 0.2662], ["Ge", 0.2746, 0.3833, 0.6332], ["O", 0.546, 0.4398, 0.8081], ["O", 0.8874, 0.007, 0.6927], ["O", 0.8427, 0.3918, 0.5326], ["O", 0.4002, 0.1372, 0.437], ["Hf", 0.7317, 0.0788, 0.4584], ["Ge", 0.6178, 0.4452, 0.4044], ["O", 0.2324, 0.2026, 0.4444], ["O", 0.459, 0.307, 0.711], ["O", 0.7695, 0.148, 0.5718], ["O", 0.3196, 0.9162, 0.4977], ["O", 0.9172, 0.4408, 0.4242], ["Ge", 0.7366, 0.4808, 0.2948], ["Ge", 0.5772, 0.8794, 0.8231], ["Ge", 0.7909, 0.3465, 0.3831], ["O", 0.6541, 0.3247, 0.4106], ["O", 0.0383, 0.8871, 0.5792], ["O", 0.641, 0.9233, 0.758], ["O", 0.245, 0.5048, 0.2803], ["O", 0.1384, 0.512, 0.3715], ["O", 0.131, 0.1013, 0.6834], ["O", 0.2052, 0.4071, 0.5798], ["Ge", 0.4294, 0.0335, 0.6295], ["O", 0.8722, 0.6313, 0.7696], ["O", 0.4121, 0.5318, 0.6422], ["O", 0.082, 0.3497, 0.8531], ["O", 0.6885, 0.9414, 0.5081], ["Ge", 0.8518, 0.0583, 0.8454], ["O", 0.0838, 0.7895, 0.2213], ["Hf", 0.4802, 0.5599, 0.8169], ["O", 0.1237, 0.6977, 0.7705], ["O", 0.5356, 0.0745, 0.5794], ["Ge", 0.5317, 0.7087, 0.3678], ["O", 0.9547, 0.0737, 0.6011], ["Ge", 0.3808, 0.2535, 0.4756], ["O", 0.5714, 0.7674, 0.5832], ["O", 0.7176, 0.1822, 0.7316], ["O", 0.9201, 0.239, 0.6645], ["Ge", 0.9713, 0.5662, 0.7641], ["O", 0.2831, 0.8842, 0.3658], ["O", 0.2177, 0.6839, 0.5811], ["Ge", 0.3403, 0.4521, 0.3069], ["O", 0.8947, 0.2358, 0.4751], ["Ge", 0.461, 0.3228, 0.5759], ["O", 0.9884, 0.3248, 0.3024], ["O", 0.8228, 0.4188, 0.3251], ["O", 0.8455, 0.5988, 0.2566], ["O", 0.2902, 0.0372, 0.6293], ["Ge", 0.5465, 0.3278, 0.7705], ["O", 0.0583, 0.6947, 0.4143], ["O", 0.2087, 0.2014, 0.8803], ["Ge", 0.8913, 0.7802, 0.5572], ["O", 0.6901, 0.3905, 0.7384], ["O", 0.1853, 0.037, 0.3497], ["O", 0.3889, 0.3844, 0.5197], ["O", 0.8328, 0.1909, 0.846], ["O", 0.8049, 0.7927, 0.6082], ["O", 0.4942, 0.1748, 0.7886], ["O", 0.6183, 0.6205, 0.5348], ["Hf", 0.6007, 0.9464, 0.5778], ["Ge", 0.4675, 0.3148, 0.2632], ["O", 0.2835, 0.709, 0.4334], ["Hf", 0.9128, 0.1765, 0.3454], ["O", 0.4364, 0.4405, 0.2613], ["Ge", 0.2762, 0.7415, 0.6402], ["O", 0.7153, 0.9147, 0.8579], ["Hf", 0.9957, 0.9561, 0.6414], ["O", 0.3321, 0.4453, 0.852], ["O", 0.8419, 0.6203, 0.546], ["Ge", 0.8433, 0.3074, 0.7009], ["Ge", 0.6967, 0.5403, 0.5142], ["O", 0.4113, 0.5454, 0.7496], ["Ge", 0.7821, 0.9269, 0.7419], ["O", 0.7558, 0.3305, 0.6435], ["Ge", 0.955, 0.3297, 0.8173], ["O", 0.4519, 0.2492, 0.3234], ["Ge", 0.0065, 0.6897, 0.2711], ["Hf", 0.5606, 0.7385, 0.5052], ["O", 0.4552, 0.7911, 0.3487], ["O", 0.0432, 0.2178, 0.3933], ["Hf", 0.623, 0.6575, 0.6216], ["O", 0.6123, 0.1373, 0.4909], ["O", 0.7768, 0.9993, 0.402], ["O", 0.3875, 0.8803, 0.7478], ["O", 0.9823, 0.0717, 0.4802], ["O", 0.5382, 0.2585, 0.6138], ["Hf", 0.3108, 0.2012, 0.3693], ["O", 0.7625, 0.7789, 0.7574], ["Hf", 0.6367, 0.398, 0.669], ["O", 0.6774, 0.7726, 0.337], ["H", 0.3489, 0.1197, 0.231], ["H", 0.3314, 0.9521, 0.2843], ["H", 0.2431, 0.0044, 0.2933], ["H", 0.1597, 0.8634, 0.2345], ["H", 0.7, 0.7523, 0.8641], ["H", 0.9198, 0.9823, 0.9088], ["H", 0.7269, 0.6411, 0.8517], ["H", 0.1284, 0.1235, 0.8818]]}, "definitions": "The barrier for holes is the channel's valence edge less the insulator's, and that for electrons is the insulator's conduction edge less the channel's. By our own rule, the glass's valence edge passes over one filled level for every 20 anions, which in oxides usually puts it 0.2 to 0.7 eV under the highest, and with nitrogen can put it further. Its conduction edge passes over up to as many empty levels that are spread over fewer than ten atoms.", "run_times": ["r²SCAN and HSE06 on the channel in our DFT code, 2 runs (3 to 12 atoms): 17 to 235 s each on 16 vCPUs (AMD EPYC, Intel Xeon).", "melt, quench and vibrations of the glass with PET-MAD, 6 runs (111 atoms): 2,242 to 2,909 s each on 4 vCPUs (AMD EPYC).", "r²SCAN relaxation of the glass in our DFT code, 6 runs (111 atoms): 162 to 898 s each on 16 vCPUs (AMD EPYC).", "levels of the glass in our DFT code, once with HSE06 and twice with dielectric-dependent PBE0, 6 runs (111 atoms): 508 to 974 s each on 16 vCPUs (AMD EPYC).", "melt and quench of the film with PET-MAD, 16 runs (162 atoms): 1,627 to 1,963 s each on 4 vCPUs (AMD EPYC, Intel Xeon).", "relaxation of the sheet on the film with PET-MAD and D3, 16 runs (198 atoms): 439 to 811 s each on 4 vCPUs (AMD EPYC, Intel Xeon).", "r²SCAN+rVV10 relaxation of the stack in our DFT code, 16 runs (198 atoms): 137 to 409 s each on 16 vCPUs (AMD EPYC)."]}